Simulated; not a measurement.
{"material": "amorphous C₈₃Si₁₇ at 2.318 g/cm³", "nominal_atomic_percent": {"C": 83.0, "Si": 17.0}, "how_its_cells_were_made": "Learned potentials (NEPs) cooled 6 melts of about 100 atoms (starting temperature 4200 to 4400 K) at 150 K/ps, at the stated density. Of several coolings of each, the amorphous one of lowest energy was annealed by the learned potential PET-MAD. The amorphous ones were 3 from NEP89. VASP, in r²SCAN+rVV10 without spin, then relaxed each glass's atoms at 0 K. Springs hindered gas molecules from forming while it was hot. The density is an input. So fast a quench leaves far more dangling bonds than a real film has, and the composition may really crystallise or unmix.", "cell": "Number 1 of 3. One cell's values scatter about the glass's.", "atoms_in_the_cell": {"C": 83, "Si": 17}, "structure": {"method": "A learned potential's quench, last relaxed in r²SCAN+rVV10 by our DFT code.", "cubic_cell_side_angstrom": 10.184, "positions_angstrom": {"C": [[5.59, 9.28, 5.91], [7.95, 2.28, 0.54], [1.19, 6.16, 6.5], [8.83, 3.29, 0.17], [6.34, 3.45, 4.41], [7.45, 10.03, 4.69], [4.48, 6.37, 2.11], [7.54, 4.02, 3.85], [7.02, 7.95, 8.93], [0.61, 8.83, 5.06], [3.28, 2.83, 0.15], [4.18, 8.76, 6.28], [3.63, 2.23, 9.02], [6.05, 8.18, 3.62], [3.56, 4.93, 6.51], [2.18, 7.31, 6.32], [0.03, 6.18, 7.65], [9.59, 3.15, 9.09], [5.63, 7.51, 8.81], [9.61, 8.71, 8.03], [2.45, 2.04, 8.24], [7.24, 1.65, 9.52], [3.0, 8.36, 1.73], [7.68, 5.66, 8.41], [7.91, 6.58, 3.77], [6.55, 0.26, 9.43], [4.11, 7.7, 2.37], [7.47, 9.31, 9.13], [2.93, 10.17, 4.4], [6.25, 1.76, 2.43], [7.99, 3.52, 2.65], [9.41, 7.29, 8.13], [1.9, 7.72, 1.12], [8.28, 5.29, 4.24], [8.75, 9.66, 8.68], [4.93, 8.66, 2.94], [5.75, 3.95, 5.64], [9.54, 5.13, 4.86], [6.59, 5.22, 1.23], [4.58, 9.37, 0.28], [4.45, 8.22, 9.46], [5.01, 1.91, 8.69], [8.85, 7.63, 3.95], [4.42, 1.97, 4.1], [10.08, 8.82, 2.16], [1.57, 3.73, 5.86], [3.49, 9.67, 1.33], [6.43, 9.03, 4.76], [0.53, 7.68, 1.64], [5.7, 2.4, 3.62], [3.57, 7.32, 6.59], [4.52, 10.12, 2.56], [6.65, 4.38, 6.69], [3.68, 2.85, 5.03], [0.12, 6.26, 5.32], [4.21, 6.18, 7.07], [3.96, 0.72, 3.71], [2.13, 4.89, 6.4], [9.94, 7.56, 4.83], [4.31, 3.9, 5.8], [0.49, 10.17, 2.01], [5.52, 0.55, 8.08], [8.94, 8.86, 3.11], [6.47, 5.42, 7.74], [8.47, 10.07, 3.62], [2.28, 2.81, 5.06], [3.05, 9.28, 5.42], [3.93, 3.94, 0.61], [1.42, 4.77, 2.11], [5.4, 6.34, 7.89], [5.67, 0.04, 0.47], [6.05, 2.57, 9.35], [1.27, 2.21, 4.1], [1.98, 2.28, 0.77], [6.61, 6.95, 3.16], [1.86, 8.49, 5.67], [7.51, 2.31, 1.96], [5.91, 6.12, 2.16], [5.6, 0.67, 1.78], [8.04, 6.99, 8.63], [7.23, 0.74, 5.81], [7.89, 3.74, 6.75], [6.13, 0.24, 6.63]], "Si": [[8.78, 1.41, 8.37], [9.1, 4.61, 7.9], [0.37, 9.67, 6.83], [1.17, 0.22, 3.87], [3.08, 5.31, 1.46], [0.11, 5.91, 1.82], [1.11, 2.6, 9.34], [5.66, 4.11, 0.15], [4.07, 9.5, 8.07], [1.98, 0.27, 8.34], [8.42, 2.09, 6.2], [10.14, 3.31, 5.1], [9.29, 1.29, 2.47], [1.86, 0.38, 0.72], [8.41, 4.73, 1.31], [1.05, 2.94, 2.31], [2.8, 7.04, 9.78]]}}, "density": {"method": "It's an input.", "g_per_cm3": 2.32}, "pressure": {"method": "The static pressure at that density, in r²SCAN+rVV10 by our DFT code.", "known_error": "It was within 1.5 GPa of VASP's in 19 films. It depends on the quench, and isn't a prediction of a deposited film's stress.", "gpa": -6.3}, "thermal_conductivity": {"method": "Calculated by the harmonic theory of Allen and Feldman, in r²SCAN+rVV10 without spin, by our plane-wave PAW DFT code. That relaxed the cell's atoms again at its volume, to 0.003 eV/Å, and found its force constants by perturbation theory, at 500 eV and the k-point (¼, ¼, ¼). They were interpolated to 4×4×4 wavevectors. The long-ranged forces of the Born charges are left out in this cell, where the filled and empty levels at that k-point, which may be a defect's, lie within 0.5 eV, and the levels there are smeared by 0.05 eV. A mode's diffusivity sums its couplings to the others by the heat flux, and we gave that sum's delta function a Gaussian's standard deviation of 2.3 meV, which is four spacings of the lower half of the modes. The modes have Bose–Einstein statistics, and the structure is frozen at every temperature. Anharmonicity, the long free paths of sound waves, any electrons' heat and a film's interfaces are left out.", "known_error": "It failed its check, and can read far too low. For 17 films of silicon nitride, silicon and carbon at room temperature, it gave a median 0.7 of the measured value, and 0.4 to 1.0 for eight in ten. It told them apart no better than one constant does. Hydrogenated silicon came out at a third of the measured value, and a bulk diamond-like carbon at under a tenth. Three carbon films read 0.8 to 1.5 at room temperature, and 0.4 to 0.9 at 100 K.", "cautions": ["Some of these results are doubtful; see the notes after them."], "at_300_k_w_per_m_k": 1.19, "along_x_y_and_z_at_300_k_w_per_m_k": [1.41, 1.35, 0.793], "by_temperature_w_per_m_k": {"100 K": 0.396, "150 K": 0.652, "200 K": 0.869, "250 K": 1.05, "300 K": 1.19, "400 K": 1.39, "500 K": 1.52, "600 K": 1.6}, "notes_on_the_results": {"cautions": ["In this cell, halving or doubling the Gaussian changes the value at 100 K by 12%."]}}, "notes_on_the_results": {"remarks": ["3 of the 6 melts ended with crystallites or stacked layers, and are left out."]}, "run_times": ["r²SCAN+rVV10 relaxation, perturbation theory and Allen–Feldman sums in our DFT code (100 atoms): 397 s on 16 vCPUs (AMD EPYC)."]}